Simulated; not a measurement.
{"formula": "Ca5Zn4Al", "space_group": "P4/mmm", "property": "electric field gradients and quadrupole couplings", "method": {"name": "r²SCAN", "program": "dft", "known_error": "In our tests on 74 crystals, 83 quadrupole couplings of various elements lay typically 10% from the measured ones, and within 25% four times in five, though small ones can be far off."}, "notes": ["The gradients are for atoms at rest. Vzz is the tensor's principal value of largest size. A coupling is the size of eQVzz/h, for the isotope's tabulated quadrupole moment Q (Stone, IAEA, INDC(NDS)-0833, 2021). A site's number counts its element's sites in the structure's order."], "caution": "Some of these results are doubtful; see the notes after them.", "values": {"sites": {"Ca1": {"Vzz_1e21_V_per_m2": null}, "Ca2": {"Vzz_1e21_V_per_m2": -0.35, "asymmetry": 0.0, "isotope": "43Ca", "quadrupole_coupling_size_MHz": 0.343, "highest_NQR_line_MHz": 0.073}, "Ca3": {"Vzz_1e21_V_per_m2": 0.05, "asymmetry": 0.0, "isotope": "43Ca", "quadrupole_coupling_size_MHz": 0.045, "highest_NQR_line_MHz": 0.01}, "Zn1": {"Vzz_1e21_V_per_m2": null}, "Zn2": {"Vzz_1e21_V_per_m2": 0.66, "asymmetry": 0.0, "isotope": "67Zn", "quadrupole_coupling_size_MHz": 1.95, "highest_NQR_line_MHz": 0.585}, "Al": {"Vzz_1e21_V_per_m2": -0.88, "asymmetry": 0.0, "Vzz_axis": "along c", "isotope": "27Al", "quadrupole_coupling_size_MHz": 3.13, "highest_NQR_line_MHz": 0.94}}}, "structure": {"cell": {"a": 3.654, "c": 18.46}, "sites": [["Ca", "1a", 0, 0, 0], ["Ca", "2g", 0, 0, 0.1991], ["Ca", "2g", 0, 0, 0.3965], ["Zn", "2h", 0.5, 0.5, 0.0977], ["Zn", "2h", 0.5, 0.5, 0.2993], ["Al", "1d", 0.5, 0.5, 0.5]], "relaxed_in": "r²SCAN", "starting_structure": "a calculated one from the Alexandria database"}, "ground_state": {"method": "r²SCAN", "program": "dft", "energy_above_hull_meV_per_atom": 41, "magnetic_order": "none"}, "notes_on_the_results": {"notes": ["In 10²¹ V/m², Vzz comes out as +0.04 (asymmetry 0.00) at Ca1 and −0.04 (asymmetry 0.00) at Zn1. That isn't given as a value, since it changes much with the k-points.", "At Al, a coarser mesh of k-points changes the gradient by 7%.", "By Löwdin's projections, Al's p orbital along the axis of Vzz holds 0.98 electrons, and the two across it 0.77 each on average. These counts move charge from anions to cations, so they compare only between sites with like neighbours, and to about 0.03 electron. In our tests such counts followed large changes of a gradient, but not always those of about 10%.", "At Ca2, Ca3 and Zn2, a coarser mesh of k-points may change the gradient by up to a quarter, or by 0.04 × 10²¹ V/m² where it is small."]}, "run_times": {"this_property": ["r²SCAN single point with electric field gradients, 2 runs (10 atoms): 9 s (1,536 k-points) and 10 s (864 k-points) on 16 vCPUs (AMD EPYC).", "r²SCAN single point (10 atoms, 392 k-points): 26 s on 4 vCPUs (AMD EPYC).", "Together these used 6.8 vCPU-minutes."]}}